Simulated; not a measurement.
{"formula": "SiC", "space_group": "P3m1", "property": "surface energy and band edges", "of": {"face": "(1 0 -1 1)", "terminations": ["C, with Si at 0.65 Å, Si at 0.83 Å and SiC at 1.02 Å beneath it as cut", "C, with Si at 0.22 Å beneath it as cut"]}, "method": {"name": "r²SCAN on a slab", "program": "our DFT code"}, "notes": ["The cut parts a slightly buckled plane of atoms, and a face that ends in the whole plane can have very different values.", "The cut breaks 17.7 Si–C (1.88 to 1.89 Å) bonds per nm², for the two new faces together.", "The slab's two sides differ, so its energy and stress are their means, and any pair of numbers is in the order of the terminations.", "The slab is bare and stoichiometric. A learned potential (PET-OMat) chose its cut.", "The remaining notes are on the crystal's structure and ground state.", "The gap in r²SCAN is typically 20 to 30% too narrow, by our tests."], "caution": "Some of these results are doubtful; see the notes after them.", "values": {"mean_surface_energy_J_per_m2": null, "ionisation_energy_eV": null, "electron_affinity_eV": null}, "structure": {"cell": {"a": 3.078, "c": 12.593}, "sites": [["Si", "1a", 0, 0, 0], ["Si", "1a", 0, 0, 0.4005], ["Si", "1b", "1/3", "2/3", 0.2001], ["Si", "1b", "1/3", "2/3", 0.6005], ["Si", "1c", "2/3", "1/3", 0.8003], ["C", "1a", 0, 0, 0.15], ["C", "1a", 0, 0, 0.5509], ["C", "1b", "1/3", "2/3", 0.3505], ["C", "1b", "1/3", "2/3", 0.7505], ["C", "1c", "2/3", "1/3", 0.9503]], "relaxed_in": "r²SCAN", "starting_structure": "a calculated one from the Materials Project", "slab": {"atoms": 120, "thickness_A": 15.6, "surface_cell": {"a": 6.16, "b": 12.96, "gamma": 83.2}}}, "ground_state": {"method": "r²SCAN", "program": "our DFT code", "energy_above_hull_meV_per_atom": 0, "magnetic_order": "none"}, "notes_on_the_results": {"notes": ["As cut, the slab has an electric field inside, from a polar cut or from charge that passes between its sides, and it wasn't relaxed. Another termination of this face needn't have one. Such a field tilts a slab's levels, and makes its energy depend on its thickness. So its figures are unreliable, and none is given as a value.", "The remaining notes are on the crystal's structure and ground state.", "Another structure of this formula is level with the crystal within the error of its estimate. The estimate rests on a stored DFT result in VASP's r²SCAN, shifted by a fit to the scale of our DFT code's r²SCAN. Only the shift depends on a structure that a learned potential relaxed."], "on_the_method": {"known_error": "None applies, since it gives no value."}}, "run_times": {"this_property": ["The learned potential PET-OMat, first guess at the structure, which DFT may not use (10 atoms): 8 s on 4 vCPUs (AMD EPYC).", "The learned potential PET-OMat, screening and relaxations of candidate slabs, 5 runs (at most 128 atoms): from 30 s (1 face) to 5.3 min (14 faces) on 16 vCPUs (AMD EPYC), summing to 13 min.", "Our DFT code, r²SCAN relaxation in a fixed cell, 2 runs (cell with vacuum, 5 steps): 27 s (70 atoms, 8 k-points) and 52 s (110 atoms, 10 k-points) on 16 vCPUs (AMD EPYC).", "Our DFT code, r²SCAN single point, 18 runs: from 7 s (10 atoms, 1,944 k-points) to 2.9 min (120 atoms, 45 k-points, cell with vacuum) on 16 vCPUs (AMD EPYC), summing to 17 min.", "Our DFT code, r²SCAN single point, 8 runs: from 4 s (10 atoms, 98 k-points) to 17 s (10 atoms, 396 k-points) on 4 vCPUs (AMD EPYC), summing to 94 s.", "Our DFT code, r²SCAN single point with band energies (110 atoms, 18 k-points, bands at 22 k-points, cell with vacuum): 1.7 min on 16 vCPUs (AMD EPYC).", "Our DFT code, r²SCAN single point with band energies, 2 runs (10 atoms, bands at 1 k-point): 4 s (98 k-points) and 5 s (144 k-points) on 4 vCPUs (AMD EPYC).", "Our DFT code, HSE06 single point with band energies (10 atoms, 144 k-points, bands at 1 k-point): 13 s on 16 vCPUs (AMD EPYC).", "Our DFT code, HSE06 single point (70 atoms, 8 k-points, cell with vacuum): 13 min on 16 vCPUs (AMD EPYC).", "Together these used 13 vCPU-hours.", "These runs were for 7 cuts of its faces together."]}}